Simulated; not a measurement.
{"formula": "CaCePt4", "space_group": "F-43m", "property": "magnetic ground state among collinear orders", "method": {"name": "r²SCAN", "program": "dft", "known_error": "On compounds of Ce, Yb and the actinides in our tests, it told rightly whether a magnet has a net moment or is an antiferromagnet in 29 of 41, and gave moments to 30 of 43 that have no magnetic order. Its competing phases and elements may have used any of our builds. Put on one zero, their energies agreed within 0.13 meV per atom in nine of ten, but about one magnetic run in fifty ended in another state."}, "notes": ["The moments are spins alone, and a site's is that within a sphere whose radius is about 0.4 of its atom's shortest bond.", "The values with spin–orbit coupling rest on a further run, with no atom moved and the spins started along c. All the others leave it out. A small change in Ce's spin doesn't show that the coupling matters little.", "r²SCAN leaves the 4f electron of trivalent Ce at the Fermi level, which can make an insulator a metal. A partly filled 4f shell has several states in r²SCAN, and a calculation can end in one that is up to 0.1 eV per atom above the lowest.", "r²SCAN can give a metal moments that are too large, or that the real one lacks, and can choose the wrong order.", "The moment on Ce is the spin alone, without the orbital moment, which opposes the spin and is usually larger."], "caution": "Some of these results are doubtful; see the notes after them.", "structure": {"cell": {"a": 7.709}, "sites": [["Ca", "4a", 0, 0, 0], ["Ce", "4c", 0.25, 0.25, 0.25], ["Pt", "16e", 0.6254, 0.6254, 0.6254]], "relaxed_in": "r²SCAN", "starting_structure": "a calculated one from the Alexandria database"}, "values": {"magnetic_order": "antiferromagnetic", "kind_of_order_is_decided_in_this_method": false, "net_moment_μB_per_formula_unit": 0.0, "site_moments_μB": {"Ce": [0.93, -0.93]}, "with_spin_orbit": {"sizes_of_spin_moments_μB": {"Ce": 0.88}}, "without_it_on_the_same_k_points": {"sizes_of_spin_moments_μB": {"Ce": 0.92}}, "list_of_orders": [{"order": "the ground state's order (spins opposed in 2/3 of the Ce–Ce pairs at 5.44 Å)", "energy_meV_per_magnetic_atom": -137}, {"order": "spins opposed in half of the Ce–Ce pairs at 5.44 Å", "energy_meV_per_magnetic_atom": -129}, {"order": "parallel spins", "energy_meV_per_magnetic_atom": 0}, {"order": "no moments", "energy_meV_per_magnetic_atom": 16.4}]}, "ground_state": {"method": "r²SCAN", "program": "dft", "energy_above_hull_meV_per_atom": 0}, "notes_on_the_results": {"notes": ["By their coarse meshes of k-points, the list's energies can be several meV off.", "The magnetic order is undecided, since the states that were compared may fill their orbitals differently. The values are for the one that ends lowest. Spins are opposed in 2/3 of the Ce–Ce pairs at 5.45 Å and in none at 7.71 Å. The spins form alternating (100) layers, 3.9 Å apart.", "This is the lowest state found from four collinear starts. The list's distances and energies, per Ce, are from rougher runs with fewer k-points, on the structure to which parallel spins first relaxed. With the two compared states relaxed and with the full k-points, this state lies 132 meV per Ce below parallel spins.", "In our runs on such 4f spins, the parallel order and the best opposed one mostly lie within a few meV, so a difference this large probably comes from another filling of the 4f orbitals. So the order is in doubt.", "Parallel spins gain 14.9 meV per Ce in another structure, to which an opposed order led, and the comparison allows for that. Much of that gain may come from another filling of the f orbitals, and not from the atoms' moves."]}}